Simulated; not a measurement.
{"formula": "ZrO2", "space_group": "Pbca", "property": "band gap", "method": {"name": "HSE06, without phonons or spin–orbit coupling, but for the values that name the coupling", "program": "dft"}, "notes": ["HSE06's band edges were sought on its k-mesh, at points where the ground state's bands lie at or near their edges, and where its own levels pointed to a narrower gap. So a place that symmetry doesn't fix is usually taken from those bands, and is only rough.", "Coordinates of k are in the reciprocal axes of the conventional cell."], "values": {"band_gap_eV": 5.38, "gap_type": "indirect", "valence_top_at": "Γ", "conduction_bottom_at": "near k = (0.38, 0, 0.13)", "least_direct_gap_eV": 5.52, "least_direct_gap_at": "Γ", "band_gap_with_spin_orbit_eV": 5.38}, "measured": ["Measured on ZrO2 (phase not stated): band gap 5.8 eV.", "Measured on ZrO2 (P21/c): band gap 5.5 eV.", "Measured on ZrO2 (monoclinic, P21/c): smallest direct gap 5.3 eV (electron energy loss spectroscopy)."], "structure": {"cell": {"a": 5.099, "b": 10.092, "c": 5.27}, "sites": [["Zr", "8c", 0.247, 0.1155, 0.0342], ["O", "8c", 0.0022, 0.0222, 0.7388], ["O", "8c", 0.1277, 0.7104, 0.3742]], "relaxed_in": "r²SCAN", "starting_structure": "a calculated one from the Materials Project"}, "ground_state": {"method": "r²SCAN", "program": "dft", "energy_above_hull_meV_per_atom": 13, "band_gap_eV": 4.28, "magnetic_order": "none"}, "notes_on_the_results": {"notes": ["Spin–orbit coupling doesn't change the gap in r²SCAN on this structure, and so is taken not to change HSE06's.", "The remaining notes are on the crystal's structure and ground state.", "The crystal lies 13 meV per atom above another structure of this formula, a measured one (COD 2300296) in space group P2_1/c."], "on_the_method": {"known_error": "In our tests on crystals other than halides to which it gave 4 to 6 eV, HSE06 missed 14 measured band gaps by 0.4 eV on average, nearly always too narrow, and 28 edges of absorption by as much, either way."}}, "run_times": {"this_property": ["HSE06 single point with band energies (24 atoms, 18 k-points, bands at 3 k-points): 38 s on 16 vCPUs (AMD EPYC).", "r²SCAN+SOC single point with band energies (24 atoms, 48 k-points, with a search for the band edges): 11 min on 16 vCPUs (AMD EPYC).", "Together these used 3.0 vCPU-hours.", "Of these, the runs added for a study of the band edges with spin–orbit coupling used 2.8 vCPU-hours."]}}